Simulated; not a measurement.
{"formula": "C4H8CaO10P2", "space_group": "P2/c", "property": "one free layer's structure and bands, and the energy to peel it off the crystal", "method": {"name": "r²SCAN+rVV10, with HSE06 for the gap that is marked so", "program": "dft", "known_error": "In our tests its exfoliation energies lay within the wide scatter of measurements for three crystals and 35% under the one measurement for a fourth, the gaps of 11 monolayers were on average a fifth narrower than tunnelling spectra give on a substrate (which itself narrows them), and the ionisation energies of three dichalcogenides were within 0.15 eV of the usual values on a substrate, so that with the narrow gaps their affinities came out 0.4 to 0.6 eV too large, while wide-gap BN's ionisation energy was 1.5 eV too small. Those tests were all without HSE06."}, "notes": ["The layers touch through hydrogen atoms and may be held by hydrogen bonds, which hold none of the crystals in our tests.", "X lies along the layer's a, and Y along its b.", "The layer's values leave out spin–orbit coupling.", "The shortest contact between the crystal's layers is H–O.", "The layer was relaxed with about 14 Å of vacuum between its images, keeping its symmetry, and wasn't tested for distortions or unstable vibrations. Its cell is converged to about 0.3% by its stress, with any steps made between relaxations in fixed cells.", "The space group and the ground state are the bulk crystal's, as are the sizes of the errors in the later notes, though their warnings about the method hold for the layer too.", "The remaining notes are on the crystal's structure and ground state.", "The gap in r²SCAN+rVV10 is typically 20 to 30% too narrow, by our tests."], "caution": "Some of these results are doubtful; see the notes after them.", "structure": {"free_layer": {"layer_group_in_its_standard_setting": "p2/b11", "cell": {"a": 5.342, "b": 7.482, "gamma": 90.0}, "columns": ["element", "x", "y", "height_Å"], "atoms": [["Ca", 0.3915, 0.25, 0.0], ["Ca", 0.6085, 0.75, 0.0], ["H", 0.1522, 0.5659, -5.191], ["H", 0.8478, 0.0659, -5.191], ["H", 0.2069, 0.0743, -3.748], ["H", 0.7931, 0.5743, -3.748], ["H", 0.4623, 0.9244, -3.636], ["H", 0.5377, 0.4244, -3.636], ["H", 0.2137, 0.5542, -1.885], ["H", 0.7863, 0.0542, -1.885], ["H", 0.2137, 0.9458, 1.885], ["H", 0.7863, 0.4458, 1.885], ["H", 0.4623, 0.5756, 3.636], ["H", 0.5377, 0.0756, 3.636], ["H", 0.2069, 0.4257, 3.748], ["H", 0.7931, 0.9257, 3.748], ["H", 0.1522, 0.9341, 5.191], ["H", 0.8478, 0.4341, 5.191], ["C", 0.1446, 0.8175, -4.665], ["C", 0.8554, 0.3175, -4.665], ["C", 0.2585, 0.9348, -3.61], ["C", 0.7415, 0.4348, -3.61], ["C", 0.2585, 0.5652, 3.61], ["C", 0.7415, 0.0652, 3.61], ["C", 0.1446, 0.6825, 4.665], ["C", 0.8554, 0.1825, 4.665], ["P", 0.167, 0.8616, -1.947], ["P", 0.833, 0.3616, -1.947], ["P", 0.167, 0.6384, 1.947], ["P", 0.833, 0.1384, 1.947], ["O", 0.0304, 0.3606, -5.383], ["O", 0.9696, 0.8606, -5.383], ["O", 0.2495, 0.6579, -4.684], ["O", 0.7505, 0.1579, -4.684], ["O", 0.1157, 0.352, -1.838], ["O", 0.8843, 0.852, -1.838], ["O", 0.2968, 0.6739, -1.784], ["O", 0.7032, 0.1739, -1.784], ["O", 0.2989, 0.9737, -0.918], ["O", 0.7011, 0.4736, -0.918], ["O", 0.2989, 0.5264, 0.918], ["O", 0.7011, 0.0264, 0.918], ["O", 0.2968, 0.8261, 1.784], ["O", 0.7032, 0.3261, 1.784], ["O", 0.1157, 0.148, 1.838], ["O", 0.8843, 0.648, 1.838], ["O", 0.2495, 0.8421, 4.684], ["O", 0.7505, 0.3421, 4.684], ["O", 0.0304, 0.1394, 5.383], ["O", 0.9696, 0.6394, 5.383]], "relaxed_in": "r²SCAN+rVV10"}, "bulk_crystal": {"cell": {"a": 12.824, "b": 5.45, "c": 7.294, "beta": 105.81}, "sites": [["Ca", "2e", 0, 0.1223, 0.25], ["H", "4g", 0.1575, 0.2887, 0.0309], ["H", "4g", 0.2815, 0.3212, 0.5281], ["H", "4g", 0.2926, 0.0549, 0.6711], ["H", "4g", 0.4979, 0.2876, 0.0309], ["C", "4g", 0.285, 0.2542, 0.6706], ["C", "4g", 0.3793, 0.3657, 0.8145], ["P", "4g", 0.1575, 0.3256, 0.7195], ["O", "4g", 0.068, 0.1883, 0.5797], ["O", "4g", 0.1401, 0.3996, 0.2251], ["O", "4g", 0.1702, 0.1991, 0.9187], ["O", "4g", 0.3984, 0.4128, 0.3186], ["O", "4g", 0.4365, 0.2056, 0.9339]], "relaxed_in": "r²SCAN+rVV10", "starting_structure": "a measured one from the Crystallography Open Database"}}, "values": {"exfoliation_energy_meV_per_Å2": 29.0, "exfoliation_energy_meV_per_atom": 23, "exfoliation_energy_without_relaxing_the_layer_meV_per_Å2": 54.9, "layer_band_gap_eV": 5.7, "layer_gap_is_direct": null, "layer_least_direct_gap_eV": 5.72, "layer_least_direct_gap_at": "X", "layer_band_gap_hse06_eV": 7.02, "layer_ionisation_energy_eV": 7.87, "layer_electron_affinity_eV": 2.17, "layer_magnetic_order": "none", "layer_thickness_between_outermost_nuclei_Å": 10.77, "layer_strain_when_freed_percent": {"least": -2.0, "greatest": 2.6}, "layer_spacing_in_the_crystal_Å": 12.34, "shortest_contact_between_layers_Å": 1.63}, "ground_state": {"method": "r²SCAN+rVV10", "program": "dft", "energy_above_hull_meV_per_atom": 122, "magnetic_order": "none"}, "notes_on_the_results": {"notes": ["The layer changes its shape when it's freed, with atoms moving by up to 1.5 Å.", "The layer's gap comes out indirect, with its valence top at Γ and its conduction bottom at X, but by under 0.1 eV, too little for the method to settle.", "In HSE06, by the DFT code, at the same positions and without spin–orbit coupling, the layer's gap is 7.02 eV, direct or nearly so. The crystal's gap in HSE06 is 6.96 eV."]}, "run_times": {"this_property": ["r²SCAN+rVV10 single point, 19 runs (50 atoms): from 11 s to 21 s (both of those: 60 k-points) on 16 vCPUs (AMD EPYC), summing to 4.9 min.", "r²SCAN+rVV10 relaxation in a fixed cell, 9 runs (50 atoms): from 28 s (20 k-points, cell with vacuum, 8 steps) to 53 s (20 k-points, cell with vacuum, 16 steps) on 16 vCPUs (AMD EPYC), summing to 5.5 min.", "r²SCAN+rVV10 single point with band energies, 2 runs (50 atoms, 15 k-points, cell with vacuum): 33 s (bands at 20 k-points) and 37 s (bands at 37 k-points) on 16 vCPUs.", "HSE06 single point with band energies (50 atoms, 9 k-points, bands at 1 k-point, cell with vacuum): 35 s on 32 vCPUs (AMD EPYC).", "HSE06 single point with band energies (50 atoms, 12 k-points, bands at 2 k-points): 21 s on 16 vCPUs (AMD EPYC).", "Together these used 3.5 vCPU-hours."]}}